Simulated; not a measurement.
{"series": "Si adatoms on metals' bcc (110) faces", "what_changes": "the substrate's metal", "about": "These values are gathered from the members' own records, and the series may have further members that aren't given here. A pair of members is compared in the methods that have both. The methods disagree on it if two put it in opposite orders, each by more than any stated margin, and it's otherwise too close to tell if one is within that margin. Signs are counted likewise. A percentage is null where the mean size is within the margin. Agreement between methods doesn't show that they're right.", "quantities": [{"quantity": "barrier for hopping, in the easiest direction, in eV", "methods_and_checks": ["Plane-wave PAW in the DFT code. Sites and paths were searched on a learned potential that was corrected to each member's first method, and were converged in every semilocal one, while any hybrid's values are single points. A barrier for hopping is the highest saddle on the lowest route that was found from the adatom's lowest site to a copy of it, less that site's energy. On flat faces, mostly of metals, r²SCAN+rVV10's barriers have a median error of 26% against 87 measurements, which misses our mark of 20%."], "members": [{"member": "V(110)", "note": "Its own record lists a doubt.", "PBEsol": 0.219, "r²SCAN+rVV10": 0.37, "RPBE": 0.259}, {"member": "Fe(110)", "RPBE": 0.385, "r²SCAN+rVV10": 0.4}, {"member": "Nb(110)", "r²SCAN+rVV10": 0.525, "PBEsol": 0.543, "RPBE": 0.5}, {"member": "Mo(110)", "r²SCAN+rVV10": 0.776, "PBEsol": 0.741, "RPBE": 0.698}, {"member": "Ta(110)", "r²SCAN+rVV10": 0.797, "PBEsol": 0.766, "RPBE": 0.751}, {"member": "W(110)", "r²SCAN+rVV10": 0.857, "PBEsol": 0.809, "RPBE": 0.756}], "agreement": {"margin": 0.02, "RPBE against r²SCAN+rVV10": {"on_each_member's_sign": {"agree": 6, "disagree": 0}, "on_each_pair's_order": {"agree": 14, "disagree": 0, "too_close_to_tell": 1}, "mean_difference": -0.0627, "mean_absolute_difference_as_percent_of_the_mean_size": 10.1, "mean_absolute_difference_in_changes_between_members_as_percent_of_their_mean_size": 19.1}, "PBEsol against r²SCAN+rVV10": {"on_each_member's_sign": {"agree": 5, "disagree": 0}, "on_each_pair's_order": {"agree": 10, "disagree": 0}, "mean_difference": -0.0494, "mean_absolute_difference_as_percent_of_the_mean_size": 8.5, "mean_absolute_difference_in_changes_between_members_as_percent_of_their_mean_size": 28.5}}}, {"quantity": "adsorption energy, in eV", "methods_and_checks": ["Plane-wave PAW in the DFT code. Sites and paths were searched on a learned potential that was corrected to each member's first method, and were converged in every semilocal one, while any hybrid's values are single points. An adsorption energy is from the clean slab and the free atom, and is negative where the atom binds. Against 26 measured adsorption energies of metal atoms, nearly all on metals, r²SCAN+rVV10's median error is 26% (0.53 eV; always guessing the measured median gives 15%), and it binds too strongly in 21. That misses our mark of 10%."], "members": [{"member": "V(110)", "note": "Its own record lists a doubt.", "PBEsol": -5.439, "r²SCAN+rVV10": -5.214, "RPBE": -4.74}, {"member": "Fe(110)", "RPBE": -4.935, "r²SCAN+rVV10": -5.507}, {"member": "Nb(110)", "r²SCAN+rVV10": -5.324, "PBEsol": -5.39, "RPBE": -4.68}, {"member": "Mo(110)", "r²SCAN+rVV10": -5.824, "PBEsol": -5.924, "RPBE": -5.143}, {"member": "Ta(110)", "r²SCAN+rVV10": -5.776, "PBEsol": -5.771, "RPBE": -5.072}, {"member": "W(110)", "r²SCAN+rVV10": -6.042, "PBEsol": -6.093, "RPBE": -5.328}], "agreement": {"margin": 0.02, "all methods": {"on_each_member's_sign": {"agree": 6, "disagree": 0}, "on_each_pair's_order": {"agree": 14, "disagree": 1}}, "RPBE against r²SCAN+rVV10": {"on_each_member's_sign": {"agree": 6, "disagree": 0}, "on_each_pair's_order": {"agree": 14, "disagree": 1}, "mean_difference": 0.631, "mean_absolute_difference_as_percent_of_the_mean_size": 11.2, "mean_absolute_difference_in_changes_between_members_as_percent_of_their_mean_size": 27.6}, "PBEsol against r²SCAN+rVV10": {"on_each_member's_sign": {"agree": 5, "disagree": 0}, "on_each_pair's_order": {"agree": 9, "disagree": 1}, "mean_difference": -0.0874, "mean_absolute_difference_as_percent_of_the_mean_size": 1.6, "mean_absolute_difference_in_changes_between_members_as_percent_of_their_mean_size": 23.6}}}]}